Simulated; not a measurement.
{"material": "La(111) on Ti₅Si₃(10−10) (Mn₅Si₃ structure)", "family": "metal films on silicides and a germanide", "design": {"metal": "La(111)", "substrate": "Ti5Si3(10-10)"}, "interface": "La(111) on Ti₅Si₃(10−10) (Mn₅Si₃ structure)", "metal_structure": "fcc", "model": "A clean film on a clean face, at 0 K. It is strained to a common cell with at least six of its atoms to a layer, and never to a smaller one or a multiple of that, even where the two lattices match, so it usually meets the face at many different sites. The work of adhesion is the work to part them, or twice the metal's surface energy if that is less. The contact angle follows from it by the Young–Dupré equation.", "method": "r²SCAN+rVV10 with PAW at 450 eV, in the DFT code. The learned potential PET-MAD searched for the face's reconstruction and the film's placing, and DFT relaxed the lowest that it found, with the ceramic's lower half held and the film's outer layers rigid. There is no dipole correction. Each material's crystal and surface energy, and an insulator's band edges, were calculated once beforehand, and aren't among this design's timed runs.", "check_against_measurements": {"summary": "No measurement of wetting was found for these crystals, so the values are unchecked. On insulating oxides and halides, the same method's changes were 0.73 J/m² off, against 0.84 for predicting none.", "properties": {}}, "warnings": ["To fit the cell, the film is strained by over 7% in one direction, far more than a thick film would hold. The work to part is that strained film's, while the metal's surface energy, which sets the contact angle and caps the work of adhesion, is the unstrained one."], "work_of_adhesion_J_per_m2": 1.7, "work_to_part_J_per_m2": 2.7, "work_to_part_before_sides_relax_J_per_m2": 2.94, "work_to_part_by_PET_MAD_J_per_m2": 2.43, "given_back_as_sides_relax_J_per_m2": {"film": 0.14, "ceramic": 0.1}, "contact_angle_degrees": 0, "metal_surface_energy_J_per_m2": 0.85, "ceramic_surface_energy_mean_of_both_faces_J_per_m2": 2.5, "first_layer_above_highest_ceramic_atom_angstrom": 2.3, "first_layer_to_nearest_ceramic_atom": {"La–Si": {"least_angstrom": 2.98, "mean_angstrom": 3.1, "film_atoms": 10, "film_atoms_near_the_least": 10, "near_means_within_angstrom": 0.35}, "La–Ti": {"least_angstrom": 2.75, "mean_angstrom": 3.25, "film_atoms": 10, "film_atoms_near_the_least": 2, "near_means_within_angstrom": 0.35}}, "in_the_top_angstrom_of_a_cell_of_the_bare_face": "2 Si and 4 Ti", "area_angstrom2": 113.7, "film_principal_strains": [0.0448, -0.0813], "angle_as_laid_between_film_shortest_in_plane_bond_and_face_shortest_repeat_degrees": 25.9, "k_mesh": [4, 2, 1], "crystals": ["Ti₅Si₃ is indexed in P63/mcm, with a = 7.432 Å, c = 5.100 Å, as DFT relaxed it. It started from the Crystallography Open Database's entry 1541130, which PET-MAD relaxed first."], "structure_relaxed_by_PET_MAD": {"cell_angstrom": [[-7.432, 0.0, 0.0], [0.0, -15.301, 0.0], [0.0, 0.0, 34.032]], "elements": ["Si", "Si", "Si", "Si", "Si", "Si", "Ti", "Ti", "Ti", "Ti", "Ti", "Ti", "Ti", "Ti", "Ti", "Ti", "Ti", "Ti", "Si", "Si", "Si", "Ti", "Ti", "Ti", "Ti", "Ti", "Ti", "Si", "Si", "Si", "Ti", "Ti", "Ti", "Ti", "Ti", "Ti", "Ti", "Ti", "Ti", "Ti", "Ti", "Ti", "Si", "Si", "Si", "Si", "Si", "Si", "Si", "Si", "Si", "Si", "Si", "Si", "Ti", "Ti", "Ti", "Ti", "Ti", "Ti", "Ti", "Ti", "Ti", "Ti", "Ti", "Ti", "Si", "Si", "Si", "Ti", "Ti", "Ti", "Ti", "Ti", "Ti", "Si", "Si", "Si", "Ti", "Ti", "Ti", "Ti", "Ti", "Ti", "Ti", "Ti", "Ti", "Ti", "Ti", "Ti", "Si", "Si", "Si", "Si", "Si", "Si", "La", "La", "La", "La", "La", "La", "La", "La", "La", "La", "La", "La", "La", "La", "La", "La", "La", "La", "La", "La", "La", "La", "La", "La", "La", "La", "La", "La", "La", "La", "La", "La", "La", "La", "La", "La", "La", "La", "La", "La"], "positions_angstrom": [[-5.969, -8.927, 5.5], [-5.969, -3.827, 5.5], [-5.969, -14.028, 5.5], [-1.464, -6.376, 5.5], [-1.464, -1.276, 5.5], [-1.464, -11.476, 5.5], [-3.716, -10.202, 5.896], [-3.716, -5.102, 5.896], [-3.716, -0.001, 5.896], [-3.718, -7.652, 5.88], [-3.718, -2.551, 5.88], [-3.718, -12.752, 5.88], [-6.492, -6.379, 6.388], [-6.492, -1.279, 6.388], [-6.492, -11.48, 6.388], [-0.942, -8.924, 6.388], [-0.942, -3.824, 6.388], [-0.942, -14.024, 6.388], [-4.537, -6.38, 8.013], [-4.537, -1.28, 8.013], [-4.537, -11.48, 8.013], [-5.578, -8.928, 8.05], [-5.578, -3.828, 8.05], [-5.578, -14.028, 8.05], [-1.857, -6.374, 8.05], [-1.857, -1.273, 8.05], [-1.857, -11.474, 8.05], [-2.897, -8.922, 8.013], [-2.897, -3.822, 8.013], [-2.897, -14.023, 8.013], [-0.925, -8.924, 9.636], [-0.925, -3.824, 9.636], [-0.925, -14.025, 9.636], [-6.508, -6.376, 9.636], [-6.508, -1.275, 9.636], [-6.508, -11.476, 9.636], [-3.716, -10.201, 10.157], [-3.716, -5.1, 10.157], [-3.716, -0.0, 10.157], [-3.716, -7.65, 10.16], [-3.716, -2.55, 10.16], [-3.716, -12.751, 10.16], [-1.457, -6.375, 10.553], [-1.457, -1.275, 10.553], [-1.457, -11.476, 10.553], [-5.974, -8.926, 10.553], [-5.974, -3.825, 10.553], [-5.974, -14.026, 10.553], [-2.273, -8.93, 11.944], [-2.251, -3.831, 11.936], [-2.262, -14.023, 11.943], [-5.183, -6.367, 11.939], [-5.161, -1.266, 11.94], [-5.171, -11.474, 11.946], [-0.007, -10.206, 12.32], [-0.002, -5.1, 12.376], [0.007, 0.009, 12.316], [-0.012, -7.657, 12.314], [0.012, -2.543, 12.309], [0.0, -12.749, 12.318], [-2.811, -6.388, 12.868], [-2.763, -1.272, 12.855], [-2.777, -11.483, 12.874], [-4.669, -8.93, 12.862], [-4.62, -3.811, 12.867], [-4.653, -14.019, 12.877], [-0.853, -6.472, 14.479], [-0.745, -1.268, 14.46], [-0.758, -11.495, 14.49], [-1.918, -8.957, 14.49], [-1.88, -3.855, 14.471], [-1.894, -14.035, 14.492], [-5.556, -6.35, 14.476], [-5.52, -1.246, 14.48], [-5.542, -11.472, 14.497], [-6.688, -8.935, 14.471], [-6.583, -3.728, 14.471], [-6.678, -14.008, 14.488], [-4.651, -8.916, 15.94], [-4.716, -3.775, 16.243], [-4.638, -13.98, 15.966], [-2.715, -6.428, 16.269], [-2.788, -1.284, 15.914], [-2.805, -11.517, 15.956], [-0.013, -10.205, 16.693], [0.007, -5.095, 16.421], [0.004, -0.002, 16.686], [-0.001, -7.706, 16.667], [-0.006, -2.494, 16.657], [-0.003, -12.755, 16.721], [-5.193, -6.312, 17.033], [-5.121, -1.202, 17.026], [-5.147, -11.427, 17.1], [-2.318, -9.001, 17.048], [-2.247, -3.893, 17.029], [-2.294, -14.078, 17.095], [-14.972, -20.441, 19.187], [-11.188, -20.367, 19.552], [-8.704, -23.418, 19.804], [-12.377, -23.884, 19.003], [-10.02, -26.783, 19.045], [-8.348, -29.718, 19.954], [-14.036, -26.478, 19.932], [-12.317, -29.34, 19.056], [-9.977, -16.912, 18.964], [-13.568, -17.385, 19.771], [-15.485, -17.667, 22.236], [-11.46, -17.498, 22.321], [-9.274, -20.618, 22.602], [-13.157, -20.646, 22.226], [-10.939, -23.715, 22.283], [-8.49, -26.701, 22.454], [-14.317, -23.532, 22.395], [-11.988, -26.648, 22.369], [-10.406, -29.817, 22.414], [-13.861, -29.752, 22.462], [-8.702, -15.756, 25.512], [-12.417, -15.756, 25.512], [-10.188, -18.816, 25.512], [-13.904, -18.816, 25.512], [-11.674, -21.876, 25.512], [-9.445, -24.936, 25.512], [-15.39, -21.876, 25.512], [-13.161, -24.936, 25.512], [-10.931, -27.997, 25.512], [-14.647, -27.997, 25.512], [-15.638, -19.836, 28.532], [-11.922, -19.836, 28.532], [-9.692, -22.896, 28.532], [-13.408, -22.896, 28.532], [-11.179, -25.957, 28.532], [-8.949, -29.017, 28.532], [-14.895, -25.957, 28.532], [-12.665, -29.017, 28.532], [-10.436, -16.776, 28.532], [-14.152, -16.776, 28.532]]}, "structure_relaxed_by_DFT": {"cell_angstrom": [[-7.432, 0.0, 0.0], [0.0, -15.301, 0.0], [0.0, 0.0, 34.032]], "elements": ["Si", "Si", "Si", "Si", "Si", "Si", "Ti", "Ti", "Ti", "Ti", "Ti", "Ti", "Ti", "Ti", "Ti", "Ti", "Ti", "Ti", "Si", "Si", "Si", "Ti", "Ti", "Ti", "Ti", "Ti", "Ti", "Si", "Si", "Si", "Ti", "Ti", "Ti", "Ti", "Ti", "Ti", "Ti", "Ti", "Ti", "Ti", "Ti", "Ti", "Si", "Si", "Si", "Si", "Si", "Si", "Si", "Si", "Si", "Si", "Si", "Si", "Ti", "Ti", "Ti", "Ti", "Ti", "Ti", "Ti", "Ti", "Ti", "Ti", "Ti", "Ti", "Si", "Si", "Si", "Ti", "Ti", "Ti", "Ti", "Ti", "Ti", "Si", "Si", "Si", "Ti", "Ti", "Ti", "Ti", "Ti", "Ti", "Ti", "Ti", "Ti", "Ti", "Ti", "Ti", "Si", "Si", "Si", "Si", "Si", "Si", "La", "La", "La", "La", "La", "La", "La", "La", "La", "La", "La", "La", "La", "La", "La", "La", "La", "La", "La", "La", "La", "La", "La", "La", "La", "La", "La", "La", "La", "La", "La", "La", "La", "La", "La", "La", "La", "La", "La", "La"], "positions_angstrom": [[-5.969, -8.927, 5.5], [-5.969, -3.827, 5.5], [-5.969, -14.028, 5.5], [-1.464, -6.376, 5.5], [-1.464, -1.276, 5.5], [-1.464, -11.476, 5.5], [-3.716, -10.202, 5.896], [-3.716, -5.102, 5.896], [-3.716, -0.001, 5.896], [-3.718, -7.652, 5.88], [-3.718, -2.551, 5.88], [-3.718, -12.752, 5.88], [-6.492, -6.379, 6.388], [-6.492, -1.279, 6.388], [-6.492, -11.48, 6.388], [-0.942, -8.924, 6.388], [-0.942, -3.824, 6.388], [-0.942, -14.024, 6.388], [-4.537, -6.38, 8.013], [-4.537, -1.28, 8.013], [-4.537, -11.48, 8.013], [-5.578, -8.928, 8.05], [-5.578, -3.828, 8.05], [-5.578, -14.028, 8.05], [-1.857, -6.374, 8.05], [-1.857, -1.273, 8.05], [-1.857, -11.474, 8.05], [-2.897, -8.922, 8.013], [-2.897, -3.822, 8.013], [-2.897, -14.023, 8.013], [-0.925, -8.924, 9.636], [-0.925, -3.824, 9.636], [-0.925, -14.025, 9.636], [-6.508, -6.376, 9.636], [-6.508, -1.275, 9.636], [-6.508, -11.476, 9.636], [-3.716, -10.201, 10.157], [-3.716, -5.1, 10.157], [-3.716, -0.0, 10.157], [-3.716, -7.65, 10.16], [-3.716, -2.55, 10.16], [-3.716, -12.751, 10.16], [-1.457, -6.375, 10.553], [-1.457, -1.275, 10.553], [-1.457, -11.476, 10.553], [-5.974, -8.926, 10.553], [-5.974, -3.825, 10.553], [-5.974, -14.026, 10.553], [-2.279, -8.938, 11.94], [-2.258, -3.837, 11.939], [-2.266, -14.033, 11.942], [-5.182, -6.369, 11.935], [-5.161, -1.267, 11.94], [-5.176, -11.477, 11.94], [-0.013, -10.211, 12.318], [-0.006, -5.105, 12.376], [0.003, 0.002, 12.317], [-0.018, -7.66, 12.303], [0.008, -2.548, 12.306], [-0.004, -12.756, 12.32], [-2.814, -6.39, 12.862], [-2.773, -1.276, 12.858], [-2.794, -11.493, 12.86], [-4.67, -8.934, 12.858], [-4.63, -3.816, 12.865], [-4.651, -14.014, 12.87], [-0.852, -6.491, 14.473], [-0.746, -1.284, 14.459], [-0.788, -11.504, 14.477], [-1.931, -8.968, 14.463], [-1.878, -3.856, 14.46], [-1.893, -14.047, 14.473], [-5.578, -6.356, 14.449], [-5.523, -1.246, 14.466], [-5.566, -11.474, 14.472], [-6.706, -8.924, 14.455], [-6.6, -3.727, 14.468], [-6.672, -14.021, 14.482], [-4.667, -8.932, 15.886], [-4.678, -3.803, 16.151], [-4.628, -14.012, 15.929], [-2.762, -6.44, 16.178], [-2.781, -1.285, 15.903], [-2.851, -11.511, 15.901], [-0.045, -10.21, 16.642], [0.005, -5.113, 16.424], [0.011, -0.016, 16.659], [-0.014, -7.73, 16.655], [-0.02, -2.507, 16.641], [-0.024, -12.765, 16.681], [-5.208, -6.362, 16.973], [-5.125, -1.273, 17.019], [-5.199, -11.458, 17.068], [-2.342, -8.984, 17.01], [-2.245, -3.907, 17.003], [-2.281, -14.081, 17.06], [-14.989, -20.398, 19.166], [-11.231, -20.439, 19.426], [-8.793, -23.487, 19.764], [-12.41, -23.909, 18.959], [-9.998, -26.761, 18.972], [-8.329, -29.694, 19.837], [-14.093, -26.552, 19.827], [-12.372, -29.458, 19.006], [-10.031, -17.012, 18.986], [-13.594, -17.434, 19.756], [-15.558, -17.603, 22.419], [-11.54, -17.655, 22.433], [-9.305, -20.658, 22.49], [-13.256, -20.686, 22.5], [-11.029, -23.661, 22.378], [-8.628, -26.769, 22.543], [-14.485, -23.719, 22.415], [-12.06, -26.712, 22.361], [-10.459, -29.845, 22.408], [-13.819, -29.798, 22.524], [-8.502, -15.638, 25.474], [-12.218, -15.638, 25.474], [-9.988, -18.698, 25.474], [-13.704, -18.698, 25.474], [-11.474, -21.758, 25.474], [-9.245, -24.818, 25.474], [-15.19, -21.758, 25.474], [-12.961, -24.818, 25.474], [-10.731, -27.878, 25.474], [-14.447, -27.878, 25.474], [-15.438, -19.718, 28.494], [-11.722, -19.718, 28.494], [-9.493, -22.778, 28.494], [-13.209, -22.778, 28.494], [-10.979, -25.838, 28.494], [-8.75, -28.898, 28.494], [-14.695, -25.838, 28.494], [-12.465, -28.898, 28.494], [-10.236, -16.658, 28.494], [-13.952, -16.658, 28.494]]}, "work_of_adhesion_is_capped": "The calculated work to part is larger than the metal's own work of cohesion, so the work of adhesion is the latter. The work to part is the interface's, and a margin of under about 0.1 J/m² doesn't settle which would break first.", "run_times": ["search of a film's placings with PET-MAD (136 atoms): 139 s on 16 vCPUs (AMD EPYC).", "r²SCAN+rVV10 relaxation of a slab, 5 runs (40 to 136 atoms): 60 to 1,597 s each on 16 vCPUs (AMD EPYC, Intel Xeon)."]}